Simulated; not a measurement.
{"material": "amorphous Y₀.₆P₀.₄O₁.₉ on 4H-SiC", "family": "amorphous insulators on GaN and silicon carbide", "design": {"channel": "4H-SiC", "host": "Y", "guest": "P", "share": 0.4, "nitrogen": 0}, "what": "one periodic stack of amorphous Y₀.₆P₀.₄O₁.₉ and 4H-SiC(0001), with two interfaces", "formula": "Y19C120H24O73P13Si120", "method": "Quenched from the melt with the learned potential PET-MAD, and partly relaxed in r²SCAN with the channel's inner planes held. The barriers use this stack's line-up, HSE06 edges for the channel, and dielectric-dependent PBE0 edges for the vibrating glass. The channel is two mirrored halves, whose backs are capped with hydrogen and face each other across a gap.", "check_against_measurements": {"summary": "Barriers for holes were compared with 18 photoemission values from three groups, mostly of simple oxides on GaN. A change of insulator within one group's values was 0.63 eV off, against 1.03 eV for predicting no change, but among the metal oxides alone it was hardly better than predicting no change. Barriers for electrons failed the same check (1.6 eV off, no better than no change), and oxynitrides, the interface's own dipole and the other properties are unchecked.", "properties": {"barrier for holes": {"bar": "missed, with an error in a change of 0.63 eV, where 0.5 was allowed and predicting no change gives 1.03", "least_change_taken_as_resolved": "0.65 eV"}}, "failed": {"barrier for electrons": "an error in a change of 1.63 eV, against a bar of 0.50 and 1.60 for predicting no change"}}, "known_limit": "Against 12 measured cases on GaN and SiC, ten of this method's conduction edges were within about 0.8 eV, as often high as low. MgO's was about 3 eV too low, and that of an oxide of Al and Ti 1.5 eV too high. So a change in the barrier for electrons between insulators was no better than predicting none.", "caveats": ["By our own rule, a cell is partly crystallised if its cations' strongest Bragg peak is over half a perfect crystal's. Glassy ones have 0.15 to 0.4 of it, and some lie between.", "The hybrid's gaps of these glasses can miss those of real films by about 2 eV either way. Silica's is 9.9 eV against a measured 8.9 (Afanas'ev and Stesmans, 2000), and MgO's barriers on GaN are 2.3 eV for holes and 0.1 for electrons, against a measured 1.2 and 2.8 (Supardan and colleagues, 2019)."], "quench_ps": 13.8, "partly_crystallised": false, "strongest_bragg_peak_of_the_cations": 0.262, "barriers_ev": {"electrons": 2.463, "holes": 1.856}, "r2scan_gap_at_one_k_point_ev": 2.888, "largest_force_left_ev_angstrom": 0.064, "structure_from_learned_potential": {"lattice_angstrom": [[9.228, 5.328, 0.0], [-9.228, 5.328, 0.0], [0.0, 0.0, 43.956]], "sites_fractional": [["Si", 0.0015, 0.5034, 0.6246], ["Si", 0.1673, 0.8363, 0.6239], ["Si", 0.0064, 0.0087, 0.623], ["Si", 0.1693, 0.3366, 0.6212], ["Si", 0.3394, 0.6728, 0.6227], ["Si", 0.3345, 0.1714, 0.6223], ["Si", 0.513, 0.5071, 0.6253], ["Si", 0.6738, 0.8386, 0.6213], ["Si", 0.4989, 0.9962, 0.6238], ["Si", 0.6664, 0.3299, 0.6233], ["Si", 0.8334, 0.6663, 0.6235], ["Si", 0.8357, 0.1671, 0.6251], ["C", 0.1698, 0.6691, 0.6097], ["C", 0.3358, 0.0038, 0.61], ["C", 0.1698, 0.1703, 0.6075], ["C", 0.3408, 0.5045, 0.6112], ["C", 0.5031, 0.8355, 0.6082], ["C", 0.5017, 0.3367, 0.6097], ["C", 0.6707, 0.6686, 0.6085], ["C", 0.841, 0.0065, 0.6086], ["C", 0.6668, 0.1625, 0.6098], ["C", 0.8344, 0.5007, 0.6093], ["C", 0.9997, 0.8366, 0.6103], ["C", 0.0014, 0.3363, 0.6098], ["Si", 0.1669, 0.6668, 0.5665], ["Si", 0.3342, 0.0008, 0.5664], ["Si", 0.1666, 0.1667, 0.5652], ["Si", 0.3353, 0.5011, 0.5665], ["Si", 0.5002, 0.8341, 0.5657], ["Si", 0.5003, 0.3343, 0.5664], ["Si", 0.6672, 0.6662, 0.5659], ["Si", 0.8351, 0.0017, 0.5659], ["Si", 0.6665, 0.1653, 0.5666], ["Si", 0.8336, 0.5002, 0.5664], ["Si", 0.9993, 0.8337, 0.5665], ["Si", 0.9995, 0.3336, 0.5665], ["C", 0.1667, 0.5, 0.552], ["C", 0.3333, 0.8333, 0.552], ["C", 0.1667, 1.0, 0.552], ["C", 0.3333, 0.3333, 0.552], ["C", 0.5, 0.6667, 0.552], ["C", 0.5, 0.1667, 0.552], ["C", 0.6667, 0.5, 0.552], ["C", 0.8333, 0.8333, 0.552], ["C", 0.6667, 1.0, 0.552], ["C", 0.8333, 0.3333, 0.552], ["C", 0.0, 0.6667, 0.552], ["C", 0.0, 0.1667, 0.552], ["Si", 0.1667, 0.5, 0.5089], ["Si", 0.3333, 0.8333, 0.5089], ["Si", 0.1667, 1.0, 0.5089], ["Si", 0.3333, 0.3333, 0.5089], ["Si", 0.5, 0.6667, 0.5089], ["Si", 0.5, 0.1667, 0.5089], ["Si", 0.6667, 0.5, 0.5089], ["Si", 0.8333, 0.8333, 0.5089], ["Si", 0.6667, 1.0, 0.5089], ["Si", 0.8333, 0.3333, 0.5089], ["Si", 0.0, 0.6667, 0.5089], ["Si", 0.0, 0.1667, 0.5089], ["C", 0.1667, 0.6667, 0.4945], ["C", 0.3333, 0.0, 0.4945], ["C", 0.1667, 0.1667, 0.4945], ["C", 0.3333, 0.5, 0.4945], ["C", 0.5, 0.8333, 0.4945], ["C", 0.5, 0.3333, 0.4945], ["C", 0.6667, 0.6667, 0.4945], ["C", 0.8333, 0.0, 0.4945], ["C", 0.6667, 0.1667, 0.4945], ["C", 0.8333, 0.5, 0.4945], ["C", 0.0, 0.8333, 0.4945], ["C", 0.0, 0.3333, 0.4945], ["Si", 0.1667, 0.6667, 0.4516], ["Si", 0.3333, 0.0, 0.4516], ["Si", 0.1667, 0.1667, 0.4516], ["Si", 0.3333, 0.5, 0.4516], ["Si", 0.5, 0.8333, 0.4516], ["Si", 0.5, 0.3333, 0.4516], ["Si", 0.6667, 0.6667, 0.4516], ["Si", 0.8333, 0.0, 0.4516], ["Si", 0.6667, 0.1667, 0.4516], ["Si", 0.8333, 0.5, 0.4516], ["Si", 0.0, 0.8333, 0.4516], ["Si", 0.0, 0.3333, 0.4516], ["C", 1.0, 0.5, 0.4374], ["C", 0.1667, 0.8333, 0.4374], ["C", 0.0, 0.0, 0.4374], ["C", 0.1667, 0.3333, 0.4374], ["C", 0.3333, 0.6667, 0.4374], ["C", 0.3333, 0.1667, 0.4374], ["C", 0.5, 0.5, 0.4374], ["C", 0.6667, 0.8333, 0.4374], ["C", 0.5, 1.0, 0.4374], ["C", 0.6667, 0.3333, 0.4374], ["C", 0.8333, 0.6667, 0.4374], ["C", 0.8333, 0.1667, 0.4374], ["Si", 1.0, 0.5, 0.3943], ["Si", 0.1667, 0.8333, 0.3943], ["Si", 0.0, 0.0, 0.3943], ["Si", 0.1667, 0.3333, 0.3943], ["Si", 0.3333, 0.6667, 0.3943], ["Si", 0.3333, 0.1667, 0.3943], ["Si", 0.5, 0.5, 0.3943], ["Si", 0.6667, 0.8333, 0.3943], ["Si", 0.5, 1.0, 0.3943], ["Si", 0.6667, 0.3333, 0.3943], ["Si", 0.8333, 0.6667, 0.3943], ["Si", 0.8333, 0.1667, 0.3943], ["C", 0.1667, 0.6667, 0.38], ["C", 0.3333, 0.0, 0.38], ["C", 0.1667, 0.1667, 0.38], ["C", 0.3333, 0.5, 0.38], ["C", 0.5, 0.8333, 0.38], ["C", 0.5, 0.3333, 0.38], ["C", 0.6667, 0.6667, 0.38], ["C", 0.8333, 0.0, 0.38], ["C", 0.6667, 0.1667, 0.38], ["C", 0.8333, 0.5, 0.38], ["C", 0.0, 0.8333, 0.38], ["C", 0.0, 0.3333, 0.38], ["H", 0.1667, 0.6667, 0.3556], ["H", 0.3333, 0.0, 0.3556], ["H", 0.1667, 0.1667, 0.3556], ["H", 0.3333, 0.5, 0.3556], ["H", 0.5, 0.8333, 0.3556], ["H", 0.5, 0.3333, 0.3556], ["H", 0.6667, 0.6667, 0.3556], ["H", 0.8333, 0.0, 0.3556], ["H", 0.6667, 0.1667, 0.3556], ["H", 0.8333, 0.5, 0.3556], ["H", 0.0, 0.8333, 0.3556], ["H", 0.0, 0.3333, 0.3556], ["Si", 0.0003, 0.5014, 0.9988], ["Si", 0.1601, 0.8344, 0.0029], ["Si", 0.9941, 0.9974, 0.0032], ["Si", 0.171, 0.3368, 0.0001], ["Si", 0.3334, 0.6684, 0.9994], ["Si", 0.3305, 0.1708, 0.9994], ["Si", 0.5031, 0.502, 0.0004], ["Si", 0.6634, 0.8335, 0.9991], ["Si", 0.4993, 0.0, 0.9981], ["Si", 0.6633, 0.3313, 0.9975], ["Si", 0.8313, 0.6663, 0.0022], ["Si", 0.8348, 0.1704, 0.9986], ["C", 0.1663, 0.6697, 0.0139], ["C", 0.3313, 0.0026, 0.0126], ["C", 0.1639, 0.1669, 0.014], ["C", 0.3342, 0.502, 0.0142], ["C", 0.4985, 0.8343, 0.0141], ["C", 0.4978, 0.332, 0.0139], ["C", 0.6674, 0.6695, 0.0148], ["C", 0.8299, 0.0013, 0.014], ["C", 0.6661, 0.1666, 0.0131], ["C", 0.8313, 0.4988, 0.0134], ["C", 0.9964, 0.8328, 0.0169], ["C", 0.0028, 0.3353, 0.0134], ["Si", 0.1667, 0.667, 0.0572], ["Si", 0.3338, 0.001, 0.057], ["Si", 0.1666, 0.1673, 0.0576], ["Si", 0.3333, 0.5005, 0.0572], ["Si", 0.5, 0.8337, 0.0569], ["Si", 0.4997, 0.3327, 0.057], ["Si", 0.6666, 0.6673, 0.0575], ["Si", 0.832, 0.0003, 0.0573], ["Si", 0.6666, 0.1666, 0.0564], ["Si", 0.8325, 0.4991, 0.0568], ["Si", 0.9992, 0.8328, 0.0589], ["Si", 0.0005, 0.3336, 0.0569], ["C", 0.1667, 0.5, 0.0715], ["C", 0.3333, 0.8333, 0.0715], ["C", 0.1667, 1.0, 0.0715], ["C", 0.3333, 0.3333, 0.0715], ["C", 0.5, 0.6667, 0.0715], ["C", 0.5, 0.1667, 0.0715], ["C", 0.6667, 0.5, 0.0715], ["C", 0.8333, 0.8333, 0.0715], ["C", 0.6667, 1.0, 0.0715], ["C", 0.8333, 0.3333, 0.0715], ["C", 0.0, 0.6667, 0.0715], ["C", 0.0, 0.1667, 0.0715], ["Si", 0.1667, 0.5, 0.1146], ["Si", 0.3333, 0.8333, 0.1146], ["Si", 0.1667, 1.0, 0.1146], ["Si", 0.3333, 0.3333, 0.1146], ["Si", 0.5, 0.6667, 0.1146], ["Si", 0.5, 0.1667, 0.1146], ["Si", 0.6667, 0.5, 0.1146], ["Si", 0.8333, 0.8333, 0.1146], ["Si", 0.6667, 1.0, 0.1146], ["Si", 0.8333, 0.3333, 0.1146], ["Si", 0.0, 0.6667, 0.1146], ["Si", 0.0, 0.1667, 0.1146], ["C", 0.1667, 0.6667, 0.1289], ["C", 0.3333, 0.0, 0.1289], ["C", 0.1667, 0.1667, 0.1289], ["C", 0.3333, 0.5, 0.1289], ["C", 0.5, 0.8333, 0.1289], ["C", 0.5, 0.3333, 0.1289], ["C", 0.6667, 0.6667, 0.1289], ["C", 0.8333, 0.0, 0.1289], ["C", 0.6667, 0.1667, 0.1289], ["C", 0.8333, 0.5, 0.1289], ["C", 0.0, 0.8333, 0.1289], ["C", 0.0, 0.3333, 0.1289], ["Si", 0.1667, 0.6667, 0.1719], ["Si", 0.3333, 0.0, 0.1719], ["Si", 0.1667, 0.1667, 0.1719], ["Si", 0.3333, 0.5, 0.1719], ["Si", 0.5, 0.8333, 0.1719], ["Si", 0.5, 0.3333, 0.1719], ["Si", 0.6667, 0.6667, 0.1719], ["Si", 0.8333, 0.0, 0.1719], ["Si", 0.6667, 0.1667, 0.1719], ["Si", 0.8333, 0.5, 0.1719], ["Si", 0.0, 0.8333, 0.1719], ["Si", 0.0, 0.3333, 0.1719], ["C", 1.0, 0.5, 0.186], ["C", 0.1667, 0.8333, 0.186], ["C", 0.0, 0.0, 0.186], ["C", 0.1667, 0.3333, 0.186], ["C", 0.3333, 0.6667, 0.186], ["C", 0.3333, 0.1667, 0.186], ["C", 0.5, 0.5, 0.186], ["C", 0.6667, 0.8333, 0.186], ["C", 0.5, 1.0, 0.186], ["C", 0.6667, 0.3333, 0.186], ["C", 0.8333, 0.6667, 0.186], ["C", 0.8333, 0.1667, 0.186], ["Si", 1.0, 0.5, 0.2291], ["Si", 0.1667, 0.8333, 0.2291], ["Si", 0.0, 0.0, 0.2291], ["Si", 0.1667, 0.3333, 0.2291], ["Si", 0.3333, 0.6667, 0.2291], ["Si", 0.3333, 0.1667, 0.2291], ["Si", 0.5, 0.5, 0.2291], ["Si", 0.6667, 0.8333, 0.2291], ["Si", 0.5, 1.0, 0.2291], ["Si", 0.6667, 0.3333, 0.2291], ["Si", 0.8333, 0.6667, 0.2291], ["Si", 0.8333, 0.1667, 0.2291], ["C", 0.1667, 0.6667, 0.2435], ["C", 0.3333, 0.0, 0.2435], ["C", 0.1667, 0.1667, 0.2435], ["C", 0.3333, 0.5, 0.2435], ["C", 0.5, 0.8333, 0.2435], ["C", 0.5, 0.3333, 0.2435], ["C", 0.6667, 0.6667, 0.2435], ["C", 0.8333, 0.0, 0.2435], ["C", 0.6667, 0.1667, 0.2435], ["C", 0.8333, 0.5, 0.2435], ["C", 0.0, 0.8333, 0.2435], ["C", 0.0, 0.3333, 0.2435], ["H", 0.1667, 0.6667, 0.2678], ["H", 0.3333, 0.0, 0.2678], ["H", 0.1667, 0.1667, 0.2678], ["H", 0.3333, 0.5, 0.2678], ["H", 0.5, 0.8333, 0.2678], ["H", 0.5, 0.3333, 0.2678], ["H", 0.6667, 0.6667, 0.2678], ["H", 0.8333, 0.0, 0.2678], ["H", 0.6667, 0.1667, 0.2678], ["H", 0.8333, 0.5, 0.2678], ["H", 0.0, 0.8333, 0.2678], ["H", 0.0, 0.3333, 0.2678], ["O", 0.5372, 0.8397, 0.7045], ["Y", 0.8492, 0.284, 0.8595], ["P", 0.151, 0.5717, 0.8724], ["O", 0.6533, 0.3252, 0.9613], ["Y", 0.2187, 0.3169, 0.7571], ["O", 0.6857, 0.8464, 0.6568], ["O", 0.3171, 0.8169, 0.7854], ["O", 0.9432, 0.5005, 0.7247], ["O", 0.1723, 0.0656, 0.7622], ["Y", 0.6127, 0.3048, 0.9134], ["O", 0.0725, 0.8316, 0.8616], ["O", 0.1273, 0.8383, 0.9638], ["O", 0.8232, 0.6559, 0.6622], ["O", 0.4671, 0.5931, 0.8817], ["Y", 0.9523, 0.9901, 0.8794], ["Y", 0.4943, 0.6456, 0.9319], ["O", 0.8762, 0.8654, 0.8376], ["Y", 0.8121, 0.3344, 0.6912], ["O", 0.1955, 0.1021, 0.8638], ["O", 0.6918, 0.5754, 0.7932], ["O", 0.1753, 0.3222, 0.659], ["P", 0.0207, 0.238, 0.8102], ["O", 0.6866, 0.6186, 0.8609], ["P", 0.6868, 0.593, 0.686], ["O", 0.9183, 0.127, 0.8342], ["O", 0.8382, 0.1645, 0.6622], ["O", 0.9856, 0.9682, 0.9655], ["O", 0.4896, 0.2425, 0.8059], ["O", 0.6558, 0.3145, 0.6591], ["P", 0.6203, 0.7103, 0.8698], ["O", 0.8347, 0.382, 0.9024], ["Y", 0.159, 0.602, 0.8031], ["O", 0.0374, 0.0506, 0.6624], ["O", 0.9953, 0.5049, 0.6615], ["O", 0.9576, 0.0072, 0.7275], ["O", 0.5131, 0.5093, 0.9643], ["P", 0.4172, 0.8231, 0.6833], ["O", 0.2447, 0.5335, 0.7635], ["O", 0.3007, 0.9604, 0.8913], ["O", 0.5066, 0.289, 0.8623], ["O", 0.5984, 0.1108, 0.8976], ["Y", 0.3394, 0.0283, 0.7846], ["P", 0.0227, 0.9418, 0.7488], ["O", 0.3699, 0.3533, 0.9166], ["Y", 0.298, 0.8243, 0.9319], ["O", 0.5494, 0.5241, 0.6634], ["P", 0.2484, 0.2518, 0.9383], ["Y", 0.6852, 0.01, 0.9274], ["O", 0.1391, 0.4184, 0.8746], ["O", 0.3135, 0.9778, 0.836], ["O", 0.563, 0.7053, 0.7813], ["O", 0.9828, 0.1711, 0.7785], ["Y", 0.4747, 0.9285, 0.8641], ["O", 0.9181, 0.8635, 0.7749], ["Y", 0.9927, 0.3552, 0.9275], ["P", 0.6532, 0.1123, 0.7511], ["O", 0.0108, 0.5023, 0.9626], ["Y", 0.7816, 0.9652, 0.6965], ["O", 0.1599, 0.8378, 0.6597], ["P", 0.537, 0.5515, 0.7902], ["P", 0.1812, 0.1929, 0.6745], ["O", 0.7379, 0.3999, 0.833], ["Y", 0.8801, 0.6604, 0.8343], ["O", 0.3583, 0.6902, 0.6609], ["O", 0.4713, 0.8272, 0.9088], ["O", 0.1932, 0.3364, 0.9609], ["O", 0.0544, 0.835, 0.7319], ["O", 0.1566, 0.6172, 0.9056], ["O", 0.2022, 0.2273, 0.7073], ["O", 0.31, 0.1778, 0.9607], ["O", 0.6583, 0.9873, 0.7681], ["O", 0.855, 0.6941, 0.9639], ["Y", 0.4241, 0.7614, 0.7524], ["O", 0.604, 0.8125, 0.8468], ["O", 0.8451, 0.1752, 0.9615], ["O", 0.4879, 0.9907, 0.9612], ["O", 0.4897, 0.0557, 0.7468], ["O", 0.3093, 0.1802, 0.6603], ["O", 0.4744, 0.961, 0.6624], ["O", 0.9868, 0.8435, 0.9173], ["O", 0.7261, 0.2597, 0.7665], ["Y", 0.3369, 0.3664, 0.8584], ["O", 0.4539, 0.5051, 0.8201], ["O", 0.9921, 0.3643, 0.8134], ["O", 0.1166, 0.1531, 0.9205], ["O", 0.3341, 0.6692, 0.9622], ["O", 0.2961, 0.7864, 0.7063], ["O", 0.2783, 0.6801, 0.8524], ["O", 0.7048, 0.7172, 0.705], ["O", 0.4542, 0.4408, 0.7647], ["O", 0.6967, 0.4824, 0.7061], ["O", 0.1829, 0.2906, 0.815], ["P", 0.5834, 0.2692, 0.8339], ["O", 0.7064, 0.8075, 0.8979], ["Y", 0.7774, 0.9126, 0.8018], ["Y", 0.06, 0.6946, 0.6974], ["Y", 0.8081, 0.4954, 0.7616], ["O", 0.6585, 0.8321, 0.962], ["O", 0.7286, 0.1298, 0.7198], ["O", 0.8738, 0.1374, 0.8959], ["P", 0.9836, 0.8347, 0.9507], ["P", 0.2173, 0.9688, 0.8631], ["O", 0.9762, 0.6211, 0.793], ["O", 0.6151, 0.1405, 0.8375], ["O", 0.0144, 0.5468, 0.855]]}, "structure_after_r2scan": {"lattice_angstrom": [[9.228, 5.328, 0.0], [-9.228, 5.328, 0.0], [0.0, 0.0, 43.956]], "sites_fractional": [["Si", 0.9995, 0.501, 0.6245], ["Si", 0.1654, 0.8342, 0.6241], ["Si", 0.0046, 0.0063, 0.6226], ["Si", 0.1681, 0.335, 0.6214], ["Si", 0.3377, 0.6715, 0.623], ["Si", 0.3335, 0.1694, 0.6223], ["Si", 0.5117, 0.505, 0.6251], ["Si", 0.6718, 0.8364, 0.6213], ["Si", 0.4977, 0.9951, 0.6239], ["Si", 0.6651, 0.3282, 0.6236], ["Si", 0.8323, 0.6657, 0.6232], ["Si", 0.8342, 0.165, 0.6251], ["C", 0.1684, 0.6674, 0.6097], ["C", 0.3344, 0.0021, 0.6101], ["C", 0.1689, 0.1691, 0.6075], ["C", 0.3395, 0.5033, 0.6114], ["C", 0.5016, 0.8341, 0.6083], ["C", 0.5007, 0.335, 0.6097], ["C", 0.6692, 0.6673, 0.6084], ["C", 0.839, 0.0043, 0.6086], ["C", 0.6659, 0.1615, 0.6098], ["C", 0.8329, 0.4997, 0.6093], ["C", 0.999, 0.8352, 0.61], ["C", 0.0006, 0.3345, 0.6098], ["Si", 0.1667, 0.6666, 0.5666], ["Si", 0.334, 0.0005, 0.5665], ["Si", 0.1665, 0.1666, 0.5653], ["Si", 0.3351, 0.501, 0.5667], ["Si", 0.5, 0.8339, 0.5658], ["Si", 0.5002, 0.3339, 0.5664], ["Si", 0.667, 0.666, 0.5659], ["Si", 0.8348, 0.0013, 0.566], ["Si", 0.6663, 0.165, 0.5667], ["Si", 0.8332, 0.4999, 0.5665], ["Si", 0.9991, 0.8334, 0.5665], ["Si", 0.9994, 0.3332, 0.5666], ["C", 0.1667, 0.5, 0.552], ["C", 0.3333, 0.8333, 0.552], ["C", 0.1667, 1.0, 0.552], ["C", 0.3333, 0.3333, 0.552], ["C", 0.5, 0.6667, 0.552], ["C", 0.5, 0.1667, 0.552], ["C", 0.6667, 0.5, 0.552], ["C", 0.8333, 0.8333, 0.552], ["C", 0.6667, 1.0, 0.552], ["C", 0.8333, 0.3333, 0.552], ["C", 0.0, 0.6667, 0.552], ["C", 0.0, 0.1667, 0.552], ["Si", 0.1667, 0.5, 0.5089], ["Si", 0.3333, 0.8333, 0.5089], ["Si", 0.1667, 1.0, 0.5089], ["Si", 0.3333, 0.3333, 0.5089], ["Si", 0.5, 0.6667, 0.5089], ["Si", 0.5, 0.1667, 0.5089], ["Si", 0.6667, 0.5, 0.5089], ["Si", 0.8333, 0.8333, 0.5089], ["Si", 0.6667, 1.0, 0.5089], ["Si", 0.8333, 0.3333, 0.5089], ["Si", 0.0, 0.6667, 0.5089], ["Si", 0.0, 0.1667, 0.5089], ["C", 0.1667, 0.6667, 0.4945], ["C", 0.3333, 0.0, 0.4945], ["C", 0.1667, 0.1667, 0.4945], ["C", 0.3333, 0.5, 0.4945], ["C", 0.5, 0.8333, 0.4945], ["C", 0.5, 0.3333, 0.4945], ["C", 0.6667, 0.6667, 0.4945], ["C", 0.8333, 0.0, 0.4945], ["C", 0.6667, 0.1667, 0.4945], ["C", 0.8333, 0.5, 0.4945], ["C", 0.0, 0.8333, 0.4945], ["C", 0.0, 0.3333, 0.4945], ["Si", 0.1667, 0.6667, 0.4516], ["Si", 0.3333, 0.0, 0.4516], ["Si", 0.1667, 0.1667, 0.4516], ["Si", 0.3333, 0.5, 0.4516], ["Si", 0.5, 0.8333, 0.4516], ["Si", 0.5, 0.3333, 0.4516], ["Si", 0.6667, 0.6667, 0.4516], ["Si", 0.8333, 0.0, 0.4516], ["Si", 0.6667, 0.1667, 0.4516], ["Si", 0.8333, 0.5, 0.4516], ["Si", 0.0, 0.8333, 0.4516], ["Si", 0.0, 0.3333, 0.4516], ["C", 1.0, 0.5, 0.4374], ["C", 0.1667, 0.8333, 0.4374], ["C", 0.0, 0.0, 0.4374], ["C", 0.1667, 0.3333, 0.4374], ["C", 0.3333, 0.6667, 0.4374], ["C", 0.3333, 0.1667, 0.4374], ["C", 0.5, 0.5, 0.4374], ["C", 0.6667, 0.8333, 0.4374], ["C", 0.5, 1.0, 0.4374], ["C", 0.6667, 0.3333, 0.4374], ["C", 0.8333, 0.6667, 0.4374], ["C", 0.8333, 0.1667, 0.4374], ["Si", 1.0, 0.5, 0.3943], ["Si", 0.1667, 0.8333, 0.3943], ["Si", 0.0, 0.0, 0.3943], ["Si", 0.1667, 0.3333, 0.3943], ["Si", 0.3333, 0.6667, 0.3943], ["Si", 0.3333, 0.1667, 0.3943], ["Si", 0.5, 0.5, 0.3943], ["Si", 0.6667, 0.8333, 0.3943], ["Si", 0.5, 1.0, 0.3943], ["Si", 0.6667, 0.3333, 0.3943], ["Si", 0.8333, 0.6667, 0.3943], ["Si", 0.8333, 0.1667, 0.3943], ["C", 0.1667, 0.6667, 0.38], ["C", 0.3333, 0.0, 0.38], ["C", 0.1667, 0.1667, 0.38], ["C", 0.3333, 0.5, 0.38], ["C", 0.5, 0.8333, 0.38], ["C", 0.5, 0.3333, 0.38], ["C", 0.6667, 0.6667, 0.38], ["C", 0.8333, 0.0, 0.38], ["C", 0.6667, 0.1667, 0.38], ["C", 0.8333, 0.5, 0.38], ["C", 0.0, 0.8333, 0.38], ["C", 0.0, 0.3333, 0.38], ["H", 0.1667, 0.6667, 0.3556], ["H", 0.3333, 0.0, 0.3556], ["H", 0.1667, 0.1667, 0.3556], ["H", 0.3333, 0.5, 0.3556], ["H", 0.5, 0.8333, 0.3556], ["H", 0.5, 0.3333, 0.3556], ["H", 0.6667, 0.6667, 0.3556], ["H", 0.8333, 0.0, 0.3556], ["H", 0.6667, 0.1667, 0.3556], ["H", 0.8333, 0.5, 0.3556], ["H", 0.0, 0.8333, 0.3556], ["H", 0.0, 0.3333, 0.3556], ["Si", 0.9993, 0.4982, 0.9984], ["Si", 0.1596, 0.832, 0.003], ["Si", 0.9935, 0.995, 0.0032], ["Si", 0.1705, 0.3345, 0.0004], ["Si", 0.3328, 0.6654, 0.9997], ["Si", 0.329, 0.1675, 0.9996], ["Si", 0.5024, 0.4992, 0.0005], ["Si", 0.6625, 0.8308, 0.9992], ["Si", 0.4974, 0.9964, 0.9984], ["Si", 0.662, 0.3284, 0.9974], ["Si", 0.8303, 0.6638, 0.0023], ["Si", 0.8336, 0.1672, 0.9986], ["C", 0.1652, 0.667, 0.0137], ["C", 0.3302, 0.0004, 0.0129], ["C", 0.1629, 0.1645, 0.0142], ["C", 0.3336, 0.4995, 0.0144], ["C", 0.4977, 0.8317, 0.0144], ["C", 0.4968, 0.3295, 0.0139], ["C", 0.6667, 0.6671, 0.0148], ["C", 0.8295, 0.9989, 0.0141], ["C", 0.665, 0.1642, 0.013], ["C", 0.8306, 0.4964, 0.0132], ["C", 0.9959, 0.8307, 0.0169], ["C", 0.0018, 0.3327, 0.0134], ["Si", 0.1665, 0.6665, 0.0571], ["Si", 0.3336, 0.0006, 0.0569], ["Si", 0.1662, 0.1669, 0.0575], ["Si", 0.3333, 0.5001, 0.0572], ["Si", 0.4999, 0.8332, 0.0569], ["Si", 0.4995, 0.3322, 0.0568], ["Si", 0.6665, 0.6669, 0.0574], ["Si", 0.8318, 0.9998, 0.0572], ["Si", 0.6664, 0.166, 0.0563], ["Si", 0.8324, 0.4986, 0.0566], ["Si", 0.999, 0.8324, 0.0588], ["Si", 0.0003, 0.3332, 0.0567], ["C", 0.1667, 0.5, 0.0715], ["C", 0.3333, 0.8333, 0.0715], ["C", 0.1667, 1.0, 0.0715], ["C", 0.3333, 0.3333, 0.0715], ["C", 0.5, 0.6667, 0.0715], ["C", 0.5, 0.1667, 0.0715], ["C", 0.6667, 0.5, 0.0715], ["C", 0.8333, 0.8333, 0.0715], ["C", 0.6667, 1.0, 0.0715], ["C", 0.8333, 0.3333, 0.0715], ["C", 0.0, 0.6667, 0.0715], ["C", 0.0, 0.1667, 0.0715], ["Si", 0.1667, 0.5, 0.1146], ["Si", 0.3333, 0.8333, 0.1146], ["Si", 0.1667, 1.0, 0.1146], ["Si", 0.3333, 0.3333, 0.1146], ["Si", 0.5, 0.6667, 0.1146], ["Si", 0.5, 0.1667, 0.1146], ["Si", 0.6667, 0.5, 0.1146], ["Si", 0.8333, 0.8333, 0.1146], ["Si", 0.6667, 1.0, 0.1146], ["Si", 0.8333, 0.3333, 0.1146], ["Si", 0.0, 0.6667, 0.1146], ["Si", 0.0, 0.1667, 0.1146], ["C", 0.1667, 0.6667, 0.1289], ["C", 0.3333, 0.0, 0.1289], ["C", 0.1667, 0.1667, 0.1289], ["C", 0.3333, 0.5, 0.1289], ["C", 0.5, 0.8333, 0.1289], ["C", 0.5, 0.3333, 0.1289], ["C", 0.6667, 0.6667, 0.1289], ["C", 0.8333, 0.0, 0.1289], ["C", 0.6667, 0.1667, 0.1289], ["C", 0.8333, 0.5, 0.1289], ["C", 0.0, 0.8333, 0.1289], ["C", 0.0, 0.3333, 0.1289], ["Si", 0.1667, 0.6667, 0.1719], ["Si", 0.3333, 0.0, 0.1719], ["Si", 0.1667, 0.1667, 0.1719], ["Si", 0.3333, 0.5, 0.1719], ["Si", 0.5, 0.8333, 0.1719], ["Si", 0.5, 0.3333, 0.1719], ["Si", 0.6667, 0.6667, 0.1719], ["Si", 0.8333, 0.0, 0.1719], ["Si", 0.6667, 0.1667, 0.1719], ["Si", 0.8333, 0.5, 0.1719], ["Si", 0.0, 0.8333, 0.1719], ["Si", 0.0, 0.3333, 0.1719], ["C", 1.0, 0.5, 0.186], ["C", 0.1667, 0.8333, 0.186], ["C", 0.0, 0.0, 0.186], ["C", 0.1667, 0.3333, 0.186], ["C", 0.3333, 0.6667, 0.186], ["C", 0.3333, 0.1667, 0.186], ["C", 0.5, 0.5, 0.186], ["C", 0.6667, 0.8333, 0.186], ["C", 0.5, 1.0, 0.186], ["C", 0.6667, 0.3333, 0.186], ["C", 0.8333, 0.6667, 0.186], ["C", 0.8333, 0.1667, 0.186], ["Si", 1.0, 0.5, 0.2291], ["Si", 0.1667, 0.8333, 0.2291], ["Si", 0.0, 0.0, 0.2291], ["Si", 0.1667, 0.3333, 0.2291], ["Si", 0.3333, 0.6667, 0.2291], ["Si", 0.3333, 0.1667, 0.2291], ["Si", 0.5, 0.5, 0.2291], ["Si", 0.6667, 0.8333, 0.2291], ["Si", 0.5, 1.0, 0.2291], ["Si", 0.6667, 0.3333, 0.2291], ["Si", 0.8333, 0.6667, 0.2291], ["Si", 0.8333, 0.1667, 0.2291], ["C", 0.1667, 0.6667, 0.2435], ["C", 0.3333, 0.0, 0.2435], ["C", 0.1667, 0.1667, 0.2435], ["C", 0.3333, 0.5, 0.2435], ["C", 0.5, 0.8333, 0.2435], ["C", 0.5, 0.3333, 0.2435], ["C", 0.6667, 0.6667, 0.2435], ["C", 0.8333, 0.0, 0.2435], ["C", 0.6667, 0.1667, 0.2435], ["C", 0.8333, 0.5, 0.2435], ["C", 0.0, 0.8333, 0.2435], ["C", 0.0, 0.3333, 0.2435], ["H", 0.1667, 0.6667, 0.2678], ["H", 0.3333, 0.0, 0.2678], ["H", 0.1667, 0.1667, 0.2678], ["H", 0.3333, 0.5, 0.2678], ["H", 0.5, 0.8333, 0.2678], ["H", 0.5, 0.3333, 0.2678], ["H", 0.6667, 0.6667, 0.2678], ["H", 0.8333, 0.0, 0.2678], ["H", 0.6667, 0.1667, 0.2678], ["H", 0.8333, 0.5, 0.2678], ["H", 0.0, 0.8333, 0.2678], ["H", 0.0, 0.3333, 0.2678], ["O", 0.5338, 0.8375, 0.7044], ["Y", 0.8557, 0.2745, 0.8579], ["P", 0.1479, 0.5582, 0.8723], ["O", 0.652, 0.3197, 0.9611], ["Y", 0.2218, 0.324, 0.7541], ["O", 0.6819, 0.8421, 0.6568], ["O", 0.3186, 0.8117, 0.7861], ["O", 0.9504, 0.4879, 0.7237], ["O", 0.159, 0.0166, 0.7592], ["Y", 0.6126, 0.2989, 0.913], ["O", 0.0657, 0.8151, 0.8598], ["O", 0.1269, 0.8345, 0.9639], ["O", 0.8223, 0.6592, 0.6619], ["O", 0.4569, 0.5762, 0.8825], ["Y", 0.9437, 0.9726, 0.8804], ["Y", 0.493, 0.6394, 0.9324], ["O", 0.8605, 0.8456, 0.8401], ["Y", 0.8084, 0.3247, 0.6917], ["O", 0.1879, 0.0845, 0.8653], ["O", 0.6867, 0.5648, 0.7936], ["O", 0.1739, 0.3181, 0.6592], ["P", 0.0267, 0.2273, 0.8078], ["O", 0.6723, 0.5948, 0.8611], ["P", 0.6861, 0.5914, 0.6855], ["O", 0.9099, 0.111, 0.829], ["O", 0.8356, 0.1601, 0.6622], ["O", 0.9847, 0.964, 0.9655], ["O", 0.4897, 0.2316, 0.8067], ["O", 0.6546, 0.311, 0.6593], ["P", 0.6105, 0.6902, 0.8704], ["O", 0.8323, 0.3638, 0.9018], ["Y", 0.1583, 0.5971, 0.803], ["O", 0.0345, 0.0462, 0.6619], ["O", 0.9905, 0.4991, 0.6613], ["O", 0.9508, 0.9761, 0.7254], ["O", 0.5128, 0.504, 0.9645], ["P", 0.4142, 0.8232, 0.6834], ["O", 0.2488, 0.5354, 0.7619], ["O", 0.288, 0.9369, 0.8912], ["O", 0.5022, 0.2741, 0.8629], ["O", 0.5801, 0.0967, 0.8999], ["Y", 0.3377, 0.0205, 0.7849], ["P", 0.0007, 0.907, 0.7492], ["O", 0.3673, 0.3411, 0.917], ["Y", 0.2944, 0.813, 0.9324], ["O", 0.5484, 0.5185, 0.6632], ["P", 0.2445, 0.2453, 0.9387], ["Y", 0.679, 0.0049, 0.9281], ["O", 0.1326, 0.4031, 0.8748], ["O", 0.3106, 0.9676, 0.8363], ["O", 0.5549, 0.6927, 0.7812], ["O", 0.0028, 0.1866, 0.7742], ["Y", 0.4699, 0.917, 0.8649], ["O", 0.9016, 0.858, 0.7768], ["Y", 0.992, 0.3465, 0.9276], ["P", 0.6581, 0.1141, 0.7522], ["O", 0.0099, 0.4965, 0.9623], ["Y", 0.779, 0.9588, 0.6964], ["O", 0.1561, 0.8339, 0.6599], ["P", 0.5317, 0.5393, 0.7901], ["P", 0.1776, 0.1866, 0.6741], ["O", 0.7363, 0.3859, 0.8345], ["Y", 0.8703, 0.6429, 0.8349], ["O", 0.3537, 0.6893, 0.6613], ["O", 0.469, 0.8175, 0.9092], ["O", 0.1951, 0.3344, 0.9612], ["O", 0.9927, 0.7681, 0.7355], ["O", 0.156, 0.6041, 0.9056], ["O", 0.1934, 0.2146, 0.7072], ["O", 0.3025, 0.1683, 0.961], ["O", 0.6685, 0.9974, 0.7714], ["O", 0.8547, 0.6911, 0.964], ["Y", 0.4263, 0.7624, 0.7525], ["O", 0.5924, 0.7933, 0.8478], ["O", 0.8432, 0.1692, 0.9615], ["O", 0.4827, 0.9816, 0.9617], ["O", 0.4926, 0.0476, 0.7477], ["O", 0.3071, 0.1761, 0.6603], ["O", 0.4725, 0.9605, 0.6625], ["O", 0.9872, 0.8381, 0.9175], ["O", 0.7259, 0.2681, 0.7641], ["Y", 0.3321, 0.3491, 0.8583], ["O", 0.4457, 0.4919, 0.8196], ["O", 0.0095, 0.3596, 0.8139], ["O", 0.109, 0.1523, 0.9212], ["O", 0.3329, 0.6626, 0.9626], ["O", 0.2939, 0.7899, 0.7064], ["O", 0.2749, 0.6662, 0.8523], ["O", 0.6934, 0.7092, 0.7051], ["O", 0.4526, 0.4303, 0.7643], ["O", 0.7048, 0.4849, 0.7053], ["O", 0.1816, 0.262, 0.8154], ["P", 0.5816, 0.2556, 0.8348], ["O", 0.6986, 0.7855, 0.8984], ["Y", 0.7552, 0.8894, 0.8051], ["Y", 0.0564, 0.683, 0.6965], ["Y", 0.822, 0.5155, 0.7583], ["O", 0.6566, 0.828, 0.9622], ["O", 0.7314, 0.1219, 0.7209], ["O", 0.8605, 0.1174, 0.8939], ["P", 0.9838, 0.831, 0.9509], ["P", 0.2095, 0.9516, 0.8629], ["O", 0.9745, 0.6144, 0.7938], ["O", 0.6134, 0.1272, 0.8387], ["O", 0.0111, 0.534, 0.8553]]}, "definitions": "The barrier for holes is the channel's valence edge less the insulator's, and that for electrons is the insulator's conduction edge less the channel's. By our own rule, the glass's valence edge passes over one filled level for every 20 anions, which in oxides usually puts it 0.2 to 0.7 eV under the highest, and with nitrogen can put it further. Its conduction edge passes over up to as many empty levels that are spread over fewer than ten atoms.", "run_times": ["r²SCAN and HSE06 on the channel's crystal (8 atoms): 8 s on 16 vCPUs (Intel Xeon).", "melt, quench and vibrations of the glass with PET-MAD, 6 runs (104 atoms): 1,890 to 2,633 s each on 4 vCPUs (AMD EPYC).", "r²SCAN relaxation of the glass in the DFT code, 6 runs (104 atoms): 141 to 347 s each on 16 vCPUs (AMD EPYC, Intel Xeon).", "levels of the glass in the DFT code, once with HSE06 and twice with dielectric-dependent PBE0, 6 runs (104 atoms): 183 to 404 s each on 16 vCPUs (AMD EPYC, Intel Xeon).", "melt and quench of the insulator on the channel with PET-MAD, 10 runs (273 atoms): 1,153 to 1,416 s each on 16 vCPUs (AMD EPYC).", "r²SCAN relaxation of the stack in the DFT code, 10 runs (369 atoms): 202 to 461 s each on 16 vCPUs (AMD EPYC, Intel Xeon)."]}